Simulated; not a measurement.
{"formula": "Ti2RhAu6", "space_group": "C2/m", "property": "magnetic ground state among collinear orders", "method": {"name": "r²SCAN", "program": "dft", "known_error": "On metals with no moment on V to Ni or in an f shell in our tests, it told rightly whether a magnet has a net moment or is an antiferromagnet in 4 of 7, gave moments to 7 of 18 that have no magnetic order, and made weak magnets' moments several times too large. Its competing phases and elements may have used any of our builds. Put on one zero, their energies agreed within 0.13 meV per atom in nine of ten, but about one magnetic run in fifty ended in another state."}, "notes": ["The moments are spins alone, and a site's is that within a sphere whose radius is about 0.4 of its atom's shortest bond.", "The polarisation is averaged over about 0.1 eV.", "The values leave out spin–orbit coupling.", "This is the lowest state found from seven collinear starts."], "caution": "Some of these results are doubtful; see the notes after them.", "structure": {"cell": {"a": 12.732, "b": 3.793, "c": 6.602, "beta": 110.77}, "sites": [["Ti", "4i", 0.4451, 0, 0.6949], ["Rh", "2a", 0, 0, 0], ["Au", "4i", 0.1026, 0, 0.659], ["Au", "4i", 0.2189, 0, 0.3361], ["Au", "4i", 0.3392, 0, 0.0028]], "relaxed_in": "r²SCAN", "starting_structure": "a calculated one from the Alexandria database"}, "values": {"magnetic_order": "ferromagnetic", "kind_of_order_is_decided_in_this_method": false, "net_moment_μB_per_formula_unit": 0.12, "magnetisation_T": 0.01, "site_moments_μB": {"Ti": 0.05}, "spin_polarisation_at_fermi_level_percent": 4}, "ground_state": {"method": "r²SCAN", "program": "dft", "energy_above_hull_meV_per_atom": 53}, "notes_on_the_results": {"notes": ["Its moments are too faint for the states to be ranked, so the kind of order isn't decided.", "DFT often gives a metal weak moments that the real one lacks, so this one's may not be real."]}}